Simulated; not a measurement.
{"formula": "WOI3", "space_group": "P4_2/mnm", "property": "orbital make-up of the electronic states", "method": {"name": "r²SCAN+U+rVV10 (U = 3 eV on W), with Löwdin's projections of the states", "program": "our DFT code", "known_error": "In our tests on eleven compounds of Cr to Ni, VASP's U, which acts on other orbitals than our DFT code's, gave the d states 1 to 9 points more of the valence edge, in one made the lowest empty state another band's, and moved the d states' centre up by up to 0.4 eV and the anion's p down by up to 0.6 in the five where those were compared, while another choice of orbitals often changes a share by 10 to 60% of itself."}, "notes": ["Our DFT code projects the states on free atoms' orbitals, made orthogonal by Löwdin's method, and our own script averages over energy, so counts and shares are approximate.", "A shell's centre is the mean energy of the middle 80% of its filled states, over all its element's atoms, and its marks are the means around their 10% and 90% points. Its count includes its share of the bonds, so a formally empty shell has one too.", "What a shell has below the lowest energy that is counted, as in the 2s bands of N, O and F, is left out, so its count can be short.", "Energies are from the valence-band top, and states are counted down to −12 eV. A shell may have gaps between its marks, so its centre is a mean and needn't be a level. Weight in a distant band can pull a mark far out, and the centre too.", "The U lowers the filled states of the shell that it acts on and raises the empty ones, so these figures depend on its size.", "The shares of the highest filled and the lowest empty state are means over any states that are degenerate with them. Those within 0.3 eV can differ, since a flatter band nearby can outweigh that state.", "The rest of the states lies in shells that aren't named, such as most elements' outer s, or in no orbital, as between the atoms. Most metals' empty p shells aren't projected on, so their neighbours' counts and shares take in part of that weight.", "These states are calculated without spin–orbit coupling, which would split I 5p and W 5d.", "The remaining notes are on the crystal's structure and ground state.", "The magnetic orders were compared without spin–orbit coupling, which is strong on W, and can change which is lowest.", "r²SCAN+U+rVV10 can choose the wrong magnetic order, or give one to a crystal that really has none.", "A U can give moments to a compound with one d electron that really has none, as it does the metal SrVO₃, and VO₂, whose ions really pair."], "caution": "The crystal's structure or ground state is in some doubt; see the notes after the results.", "values": {"filled_shells": {"W 5d": {"electrons_per_atom": 3.9, "centre_eV": -3.86, "lower_mark_eV": -6.4, "upper_mark_eV": -1.0}, "O 2p": {"electrons_per_atom": 4.8, "centre_eV": -5.21, "lower_mark_eV": -7.6, "upper_mark_eV": -2.8}, "I 5p": {"electrons_per_atom": 5.1, "centre_eV": -2.15, "lower_mark_eV": -4.3, "upper_mark_eV": -0.7}}, "shares_within_0.3_eV_of_the_valence_band_top_percent": {"I 5p": 94, "W 5d": 5, "the rest": 1}, "shares_within_0.3_eV_of_the_conduction_band_bottom_percent": {"W 5d": 49, "I 5p": 44, "O 2p": 5, "the rest": 2}, "shares_of_the_highest_filled_state_percent": {"I 5p": 95, "W 5d": 5}, "shares_of_the_lowest_empty_state_percent": {"W 5d": 49, "I 5p": 45, "O 2p": 5, "the rest": 1}}, "structure": {"cell": {"a": 12.693, "c": 3.784}, "sites": [["W", "4f", 0.116, 0.116, 0], ["O", "4g", 0.3888, 0.6112, 0], ["I", "4g", 0.1075, 0.8925, 0], ["I", "8i", 0.1089, 0.3273, 0]], "relaxed_in": "r²SCAN+U+rVV10 (U = 3 eV on W)", "starting_structure": "a calculated one from the Materials Project"}, "ground_state": {"method": "r²SCAN+U+rVV10", "program": "our DFT code", "energy_above_hull_meV_per_atom": 17, "magnetic_order": "antiferromagnetic"}, "notes_on_the_results": {"notes": ["The remaining notes are on the crystal's structure and ground state.", "Learned potentials relaxed some other structures of this formula and put them higher, and DFT didn't calculate them, so one may still be lower.", "The electrons with a U may settle in several states, and this is the lowest that a search found in this cell.", "A U works against bonds between atoms of Mo or W, and favours moments in their place. In this crystal, atoms of Mo or W have moments, and their polyhedra share edges or faces. Not all such neighbours really bond. But if these do, their moments, their couplings and the gap may be false, and a form with shorter bonds may be more stable. An oxide may also seem much more stable than it is: of 36 with such moments, the U lowered the energy above the hull in 28, and by over 100 meV per atom in 11.", "The gap in r²SCAN+U+rVV10 may be too narrow, but a U on Mo or W can also open a gap in a crystal that is really a metal."]}, "run_times": {"this_property": ["Our DFT code, r²SCAN+U+rVV10 single point with density of states (20 atoms, 72 k-points, 375-point k-mesh for the density of states, spin-polarised): 2.7 min on 16 vCPUs (AMD EPYC)."]}}